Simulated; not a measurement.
{"formula": "Zr12In3Sb", "space_group": "Pmmm", "property": "Bader charges", "method": {"name": "r²SCAN, with Bader's analysis of the density", "program": "our DFT code", "known_error": "In our tests on over 100 crystals, our DFT code's and VASP's mean charges of an element differed by 0.01 e in the median, and by about 0.3 e at most, in perchlorates, where our DFT code's match a calculation with all the electrons."}, "notes": ["A Bader charge is not an oxidation state: in a salt it's usually smaller, and in an alloy it also counts how the atoms share the space.", "Our own script averages the atoms' charges, and gives any maximum of the density on a bond between two like atoms of a non-metal or metalloid to those atoms.", "Electrons between the atoms, as in an electride, count as an atom's unless the density has a maximum there.", "The values leave out spin–orbit coupling."], "caution": "The crystal's structure or ground state is in some doubt; see the notes after the results.", "values": {"mean_charges_e": {"Zr": 0.54, "In": -1.59, "Sb": -1.71}, "mean_basin_volumes_Å3": {"Zr": 20.0, "In": 29.1, "Sb": 31.1}}, "structure": {"cell": {"a": 5.635, "b": 5.639, "c": 11.29}, "sites": [["Zr", "2m", 0, 0.2498, 0], ["Zr", "2n", 0, 0.2475, 0.5], ["Zr", "2s", 0.5, 0, 0.1237], ["Zr", "2s", 0.5, 0, 0.3728], ["Zr", "4x", 0.2491, 0.5, 0.2515], ["In", "1f", 0.5, 0.5, 0], ["In", "2q", 0, 0, 0.2505], ["Sb", "1h", 0.5, 0.5, 0.5]], "relaxed_in": "r²SCAN", "starting_structure": "a calculated one from the Alexandria database"}, "ground_state": {"method": "r²SCAN", "program": "our DFT code", "energy_above_hull_meV_per_atom": 38, "magnetic_order": "ferromagnetic"}, "notes_on_the_results": {"notes": ["The remaining notes are on the crystal's structure and ground state.", "DFT often gives a metal weak moments that the real one lacks, so this one's may not be real."]}, "run_times": {"this_property": ["Our DFT code, r²SCAN single point with Bader charges (16 atoms, 280 k-points, spin-polarised): 93 s on 16 vCPUs (Intel Xeon)."]}}